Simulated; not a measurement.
{"formula": "SrRuN3", "space_group": "P2/m", "property": "Bader charges", "method": {"name": "r²SCAN, with Bader's analysis of the density", "program": "our DFT code", "known_error": "In our tests on over 100 crystals, our DFT code's and VASP's mean charges of an element differed by 0.01 e in the median, and by about 0.3 e at most, in perchlorates, where our DFT code's match a calculation with all the electrons."}, "notes": ["Sites are numbered by element in the order of the structure's list, and are given only where an element's atoms differ by 0.05 e or more.", "A Bader charge is not an oxidation state: in a salt it's usually smaller, and in an alloy it also counts how the atoms share the space.", "Our own script averages the atoms' charges, and gives any maximum of the density on a bond between two like atoms of a non-metal or metalloid to those atoms.", "Electrons between the atoms, as in an electride, count as an atom's unless the density has a maximum there."], "values": {"mean_charges_e": {"Sr": 1.52, "Ru": 0.85, "N": -0.79}, "charges_of_unlike_sites_e": {"N1": -1.22, "N2": -1.4, "N3": -0.51, "N4": -0.55}, "mean_basin_volumes_Å3": {"Sr": 17.2, "Ru": 17.8, "N": 12.7}}, "structure": {"cell": {"a": 5.62, "b": 3.772, "c": 7.297, "beta": 109.15}, "sites": [["Sr", "2m", 0.1726, 0, 0.8025], ["Ru", "2n", 0.3186, 0.5, 0.1841], ["N", "1b", 0, 0.5, 0], ["N", "1e", 0.5, 0.5, 0], ["N", "2n", 0.2495, 0.5, 0.4156], ["N", "2n", 0.3002, 0.5, 0.5891]], "relaxed_in": "r²SCAN", "starting_structure": "a calculated one from the Alexandria database"}, "ground_state": {"method": "r²SCAN", "program": "our DFT code", "energy_above_hull_meV_per_atom": 60, "magnetic_order": "none"}, "run_times": {"this_property": ["Our DFT code, r²SCAN single point with Bader charges (10 atoms, 616 k-points): 9 s on 16 vCPUs (AMD EPYC)."]}}